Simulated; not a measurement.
{"formula": "LaNiPdGe2", "space_group": "P4/nmm", "property": "relaxed structure and formation energy", "method": {"name": "r²SCAN", "program": "dft", "known_error": "On alloys and other crystals with few anions or none in our tests, it missed measured formation enthalpies by 0.05 eV per atom and volumes by 1.5% on average. Its competing phases and elements may have used any of our builds. Put on one zero, their energies agreed within 0.13 meV per atom in nine of ten, but about one magnetic run in fifty ended in another state."}, "notes": ["A learned potential took the relaxation's first steps, and DFT finished it. No distortion of lower symmetry was looked for, except any that an order of spins or orbitals brings, so the crystal may be unstable against one.", "The hull is built from a list of measured and predicted phases of these elements, in the same method. Most of those were relaxed by a learned potential and then loosely by DFT, which in a few left the potential's cell as it was.", "In our tests the cohesive energies of 22 transition metals missed by 0.4 eV per atom on average, and a compound carries its elements' errors in proportion.", "The states at the Fermi level are averaged over about 0.1 eV.", "A label such as Ge1 counts that element's sites, in the structure's order.", "Our list of phases has no other structure of this formula, so none was compared."], "structure": {"origin_choice": 2, "cell": {"a": 4.281, "c": 9.868}, "sites": [["La", "2c", 0.25, 0.25, 0.2596], ["Ni", "2c", 0.25, 0.25, 0.6151], ["Pd", "2a", 0.75, 0.25, 0], ["Ge", "2b", 0.75, 0.25, 0.5], ["Ge", "2c", 0.25, 0.25, 0.8574]], "relaxed_in": "r²SCAN", "before_relaxation": {"source": "a guess, made by putting other elements into another crystal's structure, and relaxing or resizing it with learned potentials", "space_group": "P4/nmm", "origin_choice": 2, "cell": {"a": 4.262, "c": 9.952}, "sites": [["La", "2c", 0.25, 0.25, 0.2609], ["Ni", "2c", 0.25, 0.25, 0.6161], ["Pd", "2a", 0.75, 0.25, 0], ["Ge", "2b", 0.75, 0.25, 0.5], ["Ge", "2c", 0.25, 0.25, 0.8578]]}}, "values": {"formation_energy_eV_per_atom": -0.815, "energy_above_hull_meV_per_atom": 0, "cohesive_energy_eV_per_atom": 4.9, "band_gap_eV": 0.0, "states_at_fermi_level_per_eV_per_atom": 0.56, "unenhanced_sommerfeld_coefficient_mJ_per_K2_per_mol_of_atoms": 1.33, "density_g_per_cm3": 8.25, "volume_Å3_per_atom": 18.08, "magnetic_order": "none", "dimensions_of_bonding": 3, "is_polar": false, "nearest_neighbours_Å": {"Ni–Ge": 2.39, "Pd–Ge": 2.56, "La–Ge": 3.19}, "neighbours": {"La": "8 Ge (4 at 3.19 and 4 at 3.24 Å), 4 Ni at 3.27 Å and 4 Pd at 3.34 Å", "Ni": "5 Ge (1 at 2.39 and 4 at 2.42 Å) and 4 La at 3.27 Å", "Pd": "4 Ge at 2.56 Å, 4 Pd at 3.03 Å and 4 La at 3.34 Å", "Ge1": "4 Ni at 2.42 Å, 4 Ge at 3.03 Å and 4 La at 3.19 Å", "Ge2": "1 Ni at 2.39 Å, 4 Pd at 2.56 Å and 4 La at 3.24 Å"}, "shortest_distances_of_other_pairs_Å": {"Ni–Ni": 3.78}, "lowest_mixture_of_other_formulas": [{"formula": "La2Ni3PdGe4", "space_group": "P-4m2", "share_of_atoms": 0.667, "formation_energy_eV_per_atom": -0.747, "structure_is_from": "Alexandria"}, {"formula": "LaPd2Ge2", "space_group": "I4/mmm", "share_of_atoms": 0.333, "formation_energy_eV_per_atom": -0.886, "structure_is_from": "the Materials Project"}], "energy_above_that_mixture_meV_per_atom": -22}, "notes_on_the_results": {"notes": ["The formation energy is relative to double hcp La, ferromagnetic fcc Ni, fcc Pd (ferromagnetic in r²SCAN, unlike the real metal; the moments lower that metal by about 10 meV per Pd atom) and diamond Ge.", "The relaxed crystal is itself among the listed phases, one built by analogy with a form of LaPdPtGe₂.", "No lower state came from starting with parallel or opposed spins."]}, "run_times": {"relaxation_and_ground_state": ["The learned potential PET-OMat, first guess at the structure, which DFT may not use (10 atoms): 12 s on 4 vCPUs (AMD EPYC).", "r²SCAN single point, 8 runs (10 atoms): from 11 s (192 k-points, light settings) to 26 s (192 k-points, spin-polarised, light settings) on 4 vCPUs (AMD EPYC), summing to 2.5 min.", "r²SCAN single point, 4 runs (20 atoms, spin-polarised, light settings): from 17 s (98 k-points) to 25 s (96 k-points) on 16 vCPUs (AMD EPYC), summing to 84 s.", "r²SCAN relaxation (10 atoms, 216 k-points, 5 steps): 28 s on 4 vCPUs (AMD EPYC).", "r²SCAN relaxation (10 atoms, 486 k-points, 4 steps): 11 s on 16 vCPUs (AMD EPYC).", "r²SCAN single point with band energies (10 atoms, 256 k-points, bands at 126 k-points): 7 s on 16 vCPUs (AMD EPYC).", "Together these used 40 vCPU-minutes."]}}